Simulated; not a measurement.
{"formula": "Ta4Co5Sb5", "space_group": "I-4", "property": "band gap under pressure", "method": {"name": "r²SCAN, from cells of slightly less and more volume with the shape and atoms relaxed, at 0 K", "program": "dft", "known_error": "In our tests of r²SCAN on nine mostly stiff crystals without moments, the gap's dE/d ln V was on average 1.0 eV from the measured one and its dE/dP 7 meV per GPa, though a soft crystal's error per GPa can be many times that."}, "notes": ["The slopes leave out spin–orbit coupling, which can change them.", "The remaining notes are on the crystal's structure and ground state.", "The gap in r²SCAN is typically 20 to 30% too narrow, by our tests."], "caution": "Some of these results are doubtful; see the notes after them.", "structure": {"cell": {"a": 9.262, "c": 5.913}, "sites": [["Ta", "8g", 0.0965, 0.199, 0.2546], ["Co", "2a", 0, 0, 0], ["Co", "8g", 0.1081, 0.7133, 0.4781], ["Sb", "2c", 0, 0.5, 0.25], ["Sb", "8g", 0.0913, 0.2177, 0.7556]], "relaxed_in": "r²SCAN", "starting_structure": "a calculated one from the Open Quantum Materials Database"}, "values": {"gap_slope_with_pressure_meV_per_GPa": 5.1, "gap_slope_with_log_volume_eV": -0.81, "least_direct_gap_slope_with_log_volume_eV": -1.04, "hydrostatic_bulk_modulus_GPa": 160}, "ground_state": {"method": "r²SCAN", "program": "dft", "energy_above_hull_meV_per_atom": 0, "band_gap_eV": 1.24, "band_gap_with_spin_orbit_eV": 1.21, "magnetic_order": "none"}, "notes_on_the_results": {"notes": ["With 2% less and more volume (steps of 0.02 in ln V), and the shape and atoms relaxed, the pressure changes by +3.35 and −3.05 GPa, which is a bulk modulus of 160 GPa. Each 1% of volume changes a by 0.34% and c by 0.32%.", "The r²SCAN gap changes by +16 meV when squeezed and by −17 meV when stretched, so dE/d ln V is −0.81 eV and dE/dP is 5.1 meV per GPa.", "The least direct gap changes by +20 meV when squeezed and by −21 meV when stretched, so its dE/d ln V is −1.04 eV and its dE/dP is 6.5 meV per GPa.", "A slope of under 1 eV in the volume is within the method's error, so even its sign is unsure."]}, "run_times": {"this_property": ["r²SCAN relaxation in a fixed cell, 5 runs (14 atoms, 160 k-points): from 13 s (2 steps) to 21 s (4 steps) on 16 vCPUs (AMD EPYC), summing to 85 s.", "r²SCAN single point with band energies, 3 runs (14 atoms, bands at 27 k-points): from 22 s to 23 s (both of those: 45 k-points) on 4 vCPUs (AMD EPYC), summing to 67 s.", "Together these used 27 vCPU-minutes."]}}